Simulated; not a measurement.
{"formula": "KCaF3", "space_group": "Pnma", "property": "point defect", "of": {"defect": "interstitial F"}, "method": {"name": "DD-RSH-CAM supercell at one k-point, with the atoms held where r²SCAN left them after a search in PBEsol, and corrected for its size", "program": "VASP 6.6.1, with our DFT code for the band gap and the permittivities, and pydefect 0.10.1 for the correction"}, "notes": ["Charges from +1 to −1 were calculated, in a supercell of 80 atoms whose images lie 12.2 Å apart. There, at one mean-value k-point, away from Γ, VASP relaxed nine defect structures with PBEsol, and then, with r²SCAN, the best at each charge that the defect held. A relaxation stops, often at its first step in the second functional, once it is predicted to gain under 4 meV more in the first or 8 meV in the second, and that gain is counted. One that runs out of steps may have up to 50 meV left. The size correction (after Kumagai and Oba) uses a static permittivity of 7.2 to 10.0 by axis.", "Each charge's spin was chosen at a k-point that splits degenerate levels, and in PBEsol unless another came close there, so a higher one may be the true one. Only its likeliest places were calculated, so a lower one may have been missed. Only the nearest neighbours are listed, so longer bonds may be left out.", "The remaining notes are on the crystal's structure and ground state.", "The gap of a halide in r²SCAN is typically 25 to 35% too narrow, by our tests."], "caution": "Some of these results are doubtful; see the notes after them.", "structure": {"cell": {"a": 6.227, "b": 8.697, "c": 6.113}, "sites": [["K", "4c", 0.0422, 0.25, 0.4891], ["Ca", "4a", 0, 0, 0], ["F", "4c", 0.4719, 0.25, 0.5831], ["F", "8d", 0.2096, 0.5443, 0.708]], "relaxed_in": "r²SCAN", "starting_structure": "a calculated one from the Materials Project"}, "values": {"host_band_gap_eV": 13.32, "stable_charges": [1, 0, -1], "transition_levels": [{"charges": "+1/0", "above_valence_band_eV": 2.64, "below_conduction_band_eV": 10.68}, {"charges": "0/-1", "above_valence_band_eV": 5.44, "below_conduction_band_eV": 7.88}]}, "ground_state": {"method": "r²SCAN", "program": "our DFT code", "energy_above_hull_meV_per_atom": 1, "magnetic_order": "none"}, "notes_on_the_results": {"notes": ["VASP then ran DD-RSH-CAM on three of the defect's structures and on the perfect cell, with the atoms held. Those are the states that were stable in r²SCAN or might become so, and the hybrid hasn't tested any other charge. The valence-band top is the perfect cell's highest level, moved by r²SCAN's step from its k-point to the true top, and the gap of 13.3 eV is DD-RSH-CAM's by our DFT code. DD-RSH-CAM's share of exact exchange falls from 100% at short range to 50% at long range, which is the inverse of the crystal's electronic permittivity, and is half way between at 0.3 Å.", "As the Fermi level rises through the gap, the defect's charge goes from +1 to 0, then −1. (+1/0) lies 2.64 eV above the valence-band top and 10.68 eV below the conduction-band bottom. (0/−1) lies 5.44 eV above the valence-band top and 7.88 eV below the conduction-band bottom.", "Counting from the valence-band top, the study from r²SCAN's energies, in HSE06's gap of 9.0 eV, has (+1/0) at 0.85 eV; (0/−1) at 2.55 eV. That puts (+1/0) 8.11 eV and (0/−1) 6.42 eV below HSE06's conduction-band bottom.", "At a charge of −1, it has 2 Ca at 2.28 Å, 2 K at 2.51 to 2.59 Å and 3 F at 2.53 to 2.63 Å, and one F atom has moved 1.0 Å away from it. At a charge of 0, with one unpaired electron and 98% of the atoms' spin on two F, it has 1 F at 1.95 Å and 2 Ca at 2.32 Å, and one F atom has moved 0.9 Å away from it. At a charge of +1, it has 2 F at 1.72 to 1.74 Å.", "At a charge of +1, DD-RSH-CAM leaves a force of 2.2 eV/Å, net of any in the perfect cell, on an atom, so that state might gain up to some tenths of an eV by relaxing.", "In the study in r²SCAN, the last hole at a charge of +1 is bound hardly more deeply, if at all, than one that traps itself in the perfect crystal, which gains 1.85 eV with its self-interaction avoided. So it may belong or pass to the host, and that charge may not be stable. In our tests on seven alkali halides, DD-RSH-CAM's gap was within 0.45 eV of the measured one in five, and 0.8 and 1.3 eV too wide in the two fluorides. So this gap may be too wide, and levels may lie nearer one edge or both than is given.", "The remaining notes are on the crystal's structure and ground state.", "Learned potentials relaxed some other structures of this formula and put them higher, and DFT didn't calculate them, so one may still be lower."], "on_the_method": {"known_error": "This sort of defect wasn't checked systematically, but donors' levels deeper than 0.1 eV were 0.4 eV from measured ones on average, and anion vacancies' 0.2 eV."}}, "run_times": {"this_property": ["Our DFT code, r²SCAN DFPT permittivity and Born charges with their ground state (20 atoms, 36 k-points, further k-points of its own for the field's response): 13 s on 16 vCPUs (AMD EPYC).", "Our DFT code, RPA@r²SCAN dielectric matrix at one q-point with its ground state (20 atoms, 2 k-points, 1,381 empty bands, 150 eV screening cutoff): 41 s on 16 vCPUs (Intel Xeon).", "Our DFT code, DD-RSH-CAM single point (20 atoms, 3×3×3 k-mesh): 65 s on 16 vCPUs (Intel Xeon).", "Our DFT code, DD-RSH-CAM's screened stand-in single point with band energies (20 atoms, 3×3×3 k-mesh, bands at 2 k-points): 2.3 min on 16 vCPUs (Intel Xeon).", "Our DFT code, r²SCAN single point (20 atoms, 36 k-points): 8 s on 4 vCPUs (AMD EPYC).", "Our DFT code, HSE06 single point with band energies (20 atoms, 3×3×3 k-mesh, bands at 2 k-points): 80 s on 16 vCPUs (AMD EPYC).", "Our DFT code, r²SCAN single point with band energies (20 atoms, 64 k-points, bands at 4 k-points): 18 s on 4 vCPUs (AMD EPYC).", "Our DFT code, r²SCAN DFPT Γ-point phonons, permittivity and Born charges with their ground state (20 atoms, 36 k-points, further k-points of its own for the field's response): 34 s on 16 vCPUs (AMD EPYC).", "pydefect, finite-size charge corrections, 11 runs: 2 to 4 s each on 4 vCPUs, summing to 28 s.", "Its runs, timed or not, include those on the perfect crystal, and the semilocal search for the defect's structures."]}}